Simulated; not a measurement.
{"what": "Modifying a surface, as before an etch: O replaced by 2 F, on bare MgO(100)", "coverage": "8 exchanges in the cell, which is 5.7 per nm², or 1/2 for each (1×1) cell of the unreconstructed face", "series": "The coverage changes, through 1, 4, 8, 12 and 16 in the cell.", "method": "Plane-wave PAW DFT in our DFT code, with a smooth cutoff centred on 570 eV, a Γ-centred 2×2 mesh, a dipole correction, and Gaussian smearing of 0.02 eV, extrapolated to zero. Slabs and gases were relaxed in r²SCAN+rVV10. RPBE, rev-vdW-DF2 and HSE06 are single points on the r²SCAN+rVV10 structures and lattice, and of those only rev-vdW-DF2 has dispersion. The cell keeps the untreated lattice, so a modified layer can be strained. Energies have no zero-point, thermal or spin–orbit terms, and none is a barrier. Each slab's energy had a search for lower electronic states, spin-polarised ones included (a lighter one in HSE06). Each gas is the lowest of a few shapes, in each functional's own lowest spin, which needn't be the measured ground state.", "starting_surface": "Mg₄₈O₄₈, over 140.8 Å². The slab was cut from the bulk crystal, with 3 planes, of which the lowest is held. Its back is bare and relaxed.", "search": "Basin hopping with short anneals, on the learned potentials PET-MAD-XS and PET-MAD-S (1.6), which have no spin, tried 33,312 structures, with the added atoms on the surface, in its bonds and beneath it. From the lowest, 200 more were tried on another learned potential. The lowest structures with other added elements were also tried here, first on a learned potential. The surface's own atoms could move, but none was added or lost beyond the exchange, which fixes only the net composition. A structure didn't count if a molecule had come off, if two like added atoms had bonded, if one lay among the held atoms, or if it stood over 6 Å above the starting top. DFT calculated 17 of them and relaxed 1, with PET-MAD-S choosing the optimiser's steps. The lowest in this cell needn't be the real surface's form, nor one that it can reach.", "known_errors": "This surface's values haven't been checked against measurements. On elemental metals, r²SCAN+rVV10 overbound 14 measured adatoms by a mean 12% of their bonds (0.41 eV), and RPBE erred by 5%. Against nine measured enthalpies of reactions among main-group gases, the bare electronic energies were off by a mean 2% (0.16 eV) in r²SCAN+rVV10, 8% in RPBE, 5% in rev-vdW-DF2 and 2% in HSE06. Against four of tungsten's fluorides, which also lack spin–orbit coupling, r²SCAN+rVV10 overbound by a mean 7% (0.9 eV). Removal energies haven't been checked against measurements, and aren't etch rates. They can jump by several eV between coverages, with how well the hole heals. Of about 1,600 whose remaining atoms another calculation also reached, a fifth were over 10% lower with the rest in its lowest known form. RPBE's removal energies can be far below the others'. In one test each on Si, TiN and HfO₂, relaxing the slabs in RPBE at its own volume raised them by 1, 5 and 19% (up to 0.65 eV), which closed under a fifth of that difference. A second search, twice as hard and from another seed, ended over 0.05 eV a cell above or below the first in 3 of 78 plain overlayers, and in 33 of 76 rebuilt layers. Those 33 differed by a median 3% of the mean reaction energy (0.04 eV), and four by over 10%. On the same structures and one k-point, VASP differed from our DFT code by a mean 0.7% in both 173 reaction energies (0.01 eV) and 100 removal energies (0.03 eV). Lower structures can still have been missed. A rebuilt layer's shift of levels depends on the structure that its search ended in, which all the methods share. In 76 such layers a second search moved it by a mean 22% (0.24 eV) in r²SCAN+rVV10, and by up to 2 eV, with a change of sign. It moved 78 plain overlayers' shifts by a mean 4%, and seven of those by 0.05 to 0.5 eV.", "lowest_structure_in_r²SCAN+rVV10": "Back bonds broken in the cell, besides those of the atoms that were exchanged: 4. Added atoms that lie beneath a neighbour: 0. Atoms other than H, N, O, S and halogens that lie over 1.2 Å from the starting places that they best match: 4 Mg (up to 5.1 Å; 4 lifted by over 1.5 Å, and at most 2.1). New bonds among the surface's own atoms: 4 Mg–O.", "reaction_energies_eV (negative is downhill)": [{"reaction": "O(surface) + 2 HF(g) → 2 F(surface) + H₂O(g)", "mean_from_the_starting_surface": {"r²SCAN+rVV10": -2.4, "RPBE": -1.95, "rev-vdW-DF2": -2.15, "HSE06": -2.23}, "methods_on_its_sign": "they agree", "mean_from_4_to_8_in_the_cell": {"r²SCAN+rVV10": -2.61, "RPBE": -2.08, "rev-vdW-DF2": -2.3, "HSE06": -2.45}}, {"reaction": "O(surface) + F₂(g) → 2 F(surface) + 1/2 O₂(g)", "mean_from_the_starting_surface": {"r²SCAN+rVV10": -5.54, "RPBE": -4.99, "rev-vdW-DF2": -5.15, "HSE06": -5.43}, "methods_on_its_sign": "they agree"}], "taking_off_an_atom": {"about": "The energy to take one atom of the surface into the gas, alone or with ligands from within 5 Å. PET-MAD-S ranked up to 12 unlike atoms that have enough within that reach, mostly with only their own and the nearest others, and DFT relaxed what the easiest of those left behind. That had no further search, so each value is an upper bound on its reaction's energy in this cell. A lone atom was taken from a modified site. Bonds and moves are net changes, since a like atom can drop into the hole. Only these products were tried.", "from_this_surface": [{"leaves_as": "MgF₂(g)", "its_unpaired_electrons_in_r²SCAN+rVV10": 0, "energy_eV": {"r²SCAN+rVV10": 6.08, "RPBE": 4.0, "rev-vdW-DF2": 5.25, "HSE06": 5.19}, "methods_on_the_sign": "they agree", "bonds_cut": {"Mg–O": 3, "Mg–F": 5}, "its_ligands": "It had 2 of its 2 ligands already.", "atoms_tried": 4, "largest_move_of_the_rest_Å": 0.63}]}, "the_modified_layer": {"about": "All in r²SCAN+rVV10, as means over each group. For the surface's own atoms, two numbers are the values before and after the modification. Bonds are judged by distance. A back bond joins two of the starting surface's atoms, other than H and terminal groups, and counts as broken once it's 25% longer or another atom has gone into it. ICOHP (more negative for a stronger covalent bond, and not a bond energy) and the bond order ICOBI come from our DFT code's own, still provisional projection, and compare only between bonds of the same elements. Bader's charges are left out where their basins are in doubt. Löwdin's depend on the projection, and show only trends.", "added_atoms": [{"atoms": "16 F, bonded to 3 Mg", "height_over_those_Å": 0.74, "Bader_charge_e": -0.91, "Löwdin_charge_e": -0.78, "F–Mg": {"length_Å": 2.009, "range_Å": [1.93, 2.23], "ICOHP_eV": -1.22, "ICOBI": 0.1}}], "lowest_and_highest_added_atom_over_the_starting_top_Å": [-0.07, 2.18], "mean_distance_to_the_nearest_like_added_atom_Å": {"F": 2.74}, "the_surface's_atoms": [{"atoms": "12 Mg, bonded to 1 F of the added atoms", "rise_Å": 0.02, "Bader_charge_e": [1.74, 1.75], "change_of_Löwdin_charge_e": 0.02, "back_bonds_an_atom": {"before": 5.7, "kept": 5.0, "lost_in_the_exchange": 0.7}, "kept_back_bonds": {"to": "O", "length_Å": [2.1, 2.101], "ICOHP_eV": [-1.4, -1.4], "ICOBI": [0.151, 0.149]}}, {"atoms": "4 Mg, bonded to 2 F of the added atoms", "rise_Å": -0.04, "Bader_charge_e": [1.74, 1.76], "change_of_Löwdin_charge_e": 0.05, "back_bonds_an_atom": {"before": 5.0, "kept": 3.0, "lost_in_the_exchange": 2.0}, "kept_back_bonds": {"to": "O", "length_Å": [2.092, 2.038], "ICOHP_eV": [-1.34, -1.39], "ICOBI": [0.156, 0.159]}}, {"atoms": "4 Mg, bonded to 3 F of the added atoms", "rise_Å": 0.01, "Bader_charge_e": [1.74, 1.76], "change_of_Löwdin_charge_e": 0.03, "back_bonds_an_atom": {"before": 5.0, "kept": 3.0, "lost_in_the_exchange": 2.0}, "kept_back_bonds": {"to": "O", "length_Å": [2.092, 2.095], "ICOHP_eV": [-1.34, -1.34], "ICOBI": [0.156, 0.141]}}, {"atoms": "4 lifted Mg, bonded to 4 F of the added atoms", "rise_Å": 2.07, "Bader_charge_e": [1.74, 1.77], "change_of_Löwdin_charge_e": 0.09, "back_bonds_an_atom": {"before": 5.0, "kept": 0.0, "broken": 1.0, "lost_in_the_exchange": 4.0, "new": {"O": 1.0}}}], "broken_back_bonds_in_the_cell": 4}, "levels_eV": {"about": "The edges are the highest filled and lowest empty levels on the mesh, from the vacuum over the top face. The whole slab's are often states of its untreated back, so the upper half's take only levels with a third or more of their weight above about the starting slab's middle, and can jump by 1 eV or more as a level crosses that share. They are a thin slab's, which may be surface states, and aren't the bulk's ionisation energy or electron affinity.", "edges": {"r²SCAN+rVV10": {"before": {"whole_slab": [-5.46, -1.36], "upper_half": [-5.46, -1.36]}, "after": {"whole_slab": [-5.1, -1.15], "upper_half": [-5.65, -1.15]}}, "HSE06": {"before": {"whole_slab": [-6.11, -1.23], "upper_half": [-6.11, -1.23]}, "after": {"whole_slab": [-5.88, -1.18], "upper_half": [-6.49, -1.18]}}}, "rise_of_the_vacuum_level_over_the_held_atoms'_potential": {"r²SCAN+rVV10": -0.24, "RPBE": -0.19, "rev-vdW-DF2": -0.25, "HSE06": -0.11}}, "other_structures": {"others_that_r²SCAN+rVV10_relaxed_to_within_0.01_to_0.2_eV_a_cell": 0}, "structure": {"about": "Relaxed in r²SCAN+rVV10, in Cartesian Å, and without its 32 deepest atoms.", "cell": [[11.866, 0.0, 0.0], [0.0, 11.866, 0.0], [0.0, 0.0, 24.0]], "added": ["F 0.21 2.96 8.43", "F 0.21 8.89 8.42", "F 0.21 11.86 8.42", "F 0.21 5.93 8.42", "F 2.72 5.93 8.33", "F 2.72 11.86 8.33", "F 2.72 8.89 8.33", "F 2.72 2.96 8.33", "F 7.69 10.37 6.23", "F 7.69 1.48 6.23", "F 7.69 4.44 6.23", "F 7.69 7.41 6.23", "F 4.19 7.41 6.17", "F 4.19 4.44 6.17", "F 4.19 10.38 6.17", "F 4.19 1.48 6.17"], "others": ["Mg 1.45 1.48 8.27", "Mg 1.45 4.44 8.27", "Mg 1.45 10.38 8.27", "Mg 1.45 7.41 8.27", "O 1.44 10.38 6.30", "O 1.44 1.48 6.30", "O 1.44 4.44 6.30", "O 1.44 7.41 6.30", "Mg 11.77 5.93 6.22", "Mg 11.77 11.86 6.22", "Mg 11.77 8.89 6.22", "Mg 11.77 2.96 6.22", "Mg 2.95 2.96 6.21", "Mg 2.95 5.93 6.21", "Mg 2.95 11.86 6.21", "Mg 2.95 8.89 6.21", "O 10.38 7.41 6.20", "O 10.38 1.48 6.20", "O 10.38 4.44 6.20", "O 10.38 10.38 6.20", "Mg 8.97 11.86 6.16", "Mg 8.97 2.96 6.16", "Mg 8.97 5.93 6.16", "Mg 8.97 8.89 6.16", "O 2.94 11.86 4.17", "O 2.94 2.96 4.17", "O 2.94 5.93 4.17", "O 2.94 8.89 4.17", "Mg 7.32 1.48 4.15", "Mg 7.32 7.41 4.15", "Mg 7.32 10.38 4.15", "Mg 7.32 4.44 4.15", "Mg 4.52 1.48 4.14", "Mg 4.52 4.44 4.14", "Mg 4.52 7.41 4.14", "Mg 4.52 10.38 4.14", "O 11.86 11.86 4.14", "O 11.86 5.93 4.14", "O 11.86 8.89 4.14", "O 11.86 2.96 4.13", "O 8.88 11.86 4.13", "O 8.88 2.96 4.13", "O 8.88 5.93 4.13", "O 8.88 8.89 4.13", "Mg 1.47 7.41 4.11", "Mg 1.47 10.38 4.11", "Mg 1.47 1.48 4.11", "Mg 1.47 4.44 4.11", "Mg 10.35 7.41 4.09", "Mg 10.35 4.44 4.09", "Mg 10.35 10.38 4.09", "Mg 10.35 1.48 4.09", "O 5.91 11.86 4.07", "O 5.91 2.96 4.07", "O 5.91 5.93 4.07", "O 5.91 8.89 4.07"]}, "run_times": ["r²SCAN+rVV10 relaxation of the starting surface in our DFT code, with other functionals' single points (96 atoms): 592 s on 16 vCPUs (AMD EPYC).", "r²SCAN+rVV10 relaxations of a gas in our DFT code, with other functionals' single points, 5 runs (2 to 3 atoms): 143 to 1,851 s each on 8 vCPUs (AMD EPYC, Intel Xeon).", "relaxations with the treatment undone, on the learned potential PET-MAD-S (1.6): 93 s on 16 vCPUs (Intel Xeon).", "HSE06 single points in our DFT code, from r²SCAN+rVV10's states, 2 runs (96 to 104 atoms): 1,001 to 1,778 s each on 32 vCPUs (AMD EPYC 9755, Intel Xeon).", "basin hopping on the learned potentials PET-MAD-XS and PET-MAD-S (1.6), 2 runs (104 atoms): 2,905 to 3,507 s each on 16 vCPUs (AMD EPYC).", "random changes to structures, with no calculation: 6 s on 4 vCPUs (Intel Xeon).", "relaxations with a learned potential, and not DFT, 4 runs (104 atoms): 1 to 30 s each on one shared H100.", "r²SCAN+rVV10 relaxations of a coverage's candidates in our DFT code, with other functionals' single points (104 atoms): 1,554 s on 16 vCPUs (Intel Xeon 6975P-C).", "r²SCAN+rVV10 relaxations of the surfaces that products leave behind, in our DFT code, with other functionals' single points (101 atoms): 703 s on 16 vCPUs (Intel Xeon)."]}